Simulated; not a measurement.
{"formula": "YNbO4", "space_group": "C2/m", "property": "Bader charges", "method": {"name": "r²SCAN, with Bader's analysis of the density", "program": "our DFT code", "known_error": "In our tests on over 100 crystals, our DFT code's and VASP's mean charges of an element differed by 0.01 e in the median, and by about 0.3 e at most, in perchlorates, where our DFT code's match a calculation with all the electrons."}, "notes": ["Sites are numbered by element in the order of the structure's list, and are given only where an element's atoms differ by 0.05 e or more.", "A Bader charge is not an oxidation state: in a salt it's usually smaller, and in an alloy it also counts how the atoms share the space.", "Our own script averages the atoms' charges, and gives any maximum of the density on a bond between two like atoms of a non-metal or metalloid to those atoms.", "The remaining notes are on the crystal's structure and ground state.", "In a wide-gap oxide of Ti, V, Nb, Ta, Mo or W, the gap in r²SCAN is typically 0 to 15% below the measured edge of absorption, by our tests."], "caution": "The crystal's structure or ground state is in some doubt; see the notes after the results.", "structure": {"cell": {"a": 13.476, "b": 3.975, "c": 7.14, "beta": 106.32}, "sites": [["Y", "4i", 0.1956, 0, 0.2866], ["Nb", "4i", 0.0974, 0, 0.7049], ["O", "4i", 0.0486, 0, 0.3682], ["O", "4i", 0.1329, 0, 0.9693], ["O", "4i", 0.2398, 0, 0.6391], ["O", "4i", 0.3778, 0, 0.3107]], "relaxed_in": "r²SCAN", "starting_structure": "a calculated one from the Open Quantum Materials Database"}, "values": {"mean_charges_e": {"Y": 2.26, "Nb": 2.85, "O": -1.28}, "charges_of_unlike_sites_e": {"O1": -1.27, "O2": -1.19, "O3": -1.39, "O4": -1.27}, "mean_basin_volumes_Å3": {"Y": 13.3, "Nb": 9.5, "O": 16.6}}, "ground_state": {"method": "r²SCAN", "program": "our DFT code", "energy_above_hull_meV_per_atom": 116, "magnetic_order": "none"}, "notes_on_the_results": {"notes": ["The basins leave out 3% of the cell, where the density is under 0.001 electrons per bohr³.", "The remaining notes are on the crystal's structure and ground state.", "The crystal lies 116 meV per atom above another structure of this formula, a measured one (COD 1530910) in space group C2/c."]}, "run_times": {"this_property": ["Our DFT code, r²SCAN single point with Bader charges (12 atoms, 225 k-points): 17 s on 4 vCPUs (AMD EPYC)."]}}